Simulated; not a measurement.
{"formula": "W2RhPt", "space_group": "Cmmm", "property": "Bader charges", "method": {"name": "r²SCAN, with Bader's analysis of the density", "program": "our DFT code", "known_error": "In our tests on over 100 crystals, our DFT code's and VASP's mean charges of an element differed by 0.01 e in the median, and by about 0.3 e at most, in perchlorates, where our DFT code's match a calculation with all the electrons."}, "notes": ["A Bader charge is not an oxidation state: in a salt it's usually smaller, and in an alloy it also counts how the atoms share the space.", "Our own script averages the atoms' charges, and gives any maximum of the density on a bond between two like atoms of a non-metal or metalloid to those atoms.", "Electrons between the atoms, as in an electride, count as an atom's unless the density has a maximum there.", "The values leave out spin–orbit coupling."], "values": {"mean_charges_e": {"W": 0.76, "Rh": -0.56, "Pt": -0.96}, "mean_basin_volumes_Å3": {"W": 13.8, "Rh": 15.1, "Pt": 17.0}}, "structure": {"cell": {"a": 5.438, "b": 8.083, "c": 2.72}, "sites": [["W", "4e", 0.25, 0.25, 0], ["Rh", "2c", 0.5, 0, 0.5], ["Pt", "2d", 0, 0, 0.5]], "relaxed_in": "r²SCAN", "starting_structure": "a calculated one from the Alexandria database"}, "ground_state": {"method": "r²SCAN", "program": "our DFT code", "energy_above_hull_meV_per_atom": 56, "magnetic_order": "none"}, "notes_on_the_results": {"notes": ["The remaining notes are on the crystal's structure and ground state.", "Another structure of this formula, one from Alexandria in space group Pmm2, lies 42 meV per atom below the crystal."]}, "run_times": {"this_property": ["Our DFT code, r²SCAN single point with Bader charges (4 atoms, 3,456 k-points): 41 s on 4 vCPUs (Intel Xeon)."]}}